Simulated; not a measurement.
{"material": "amorphous In₄₄Sn₃₆Zn₂₀ oxide", "family": "amorphous oxide semiconductors", "design": {"base": "In", "second": "Zn", "second_percent": 20, "third": "Sn", "third_percent": 36, "fourth": null, "fourth_percent": 0}, "nominal_atomic_percent": {"In": 17.05, "O": 61.24, "Sn": 13.95, "Zn": 7.75}, "method": "One cell of this glass, which learned potentials quenched from the melt and DFT then relaxed. One cell's values scatter about the glass's. Springs kept the hot anions from pairing. So fast a quench leaves more disorder than a real glass has, and the composition may really crystallise or unmix. VASP then calculated the cells in r²SCAN+rVV10 at one k-point, without spin. A cell counts as relaxed if no force is over 0.15 eV/Å. A learned potential proposes how the ions follow a strain or a field, and directions in which it slides are pinned. That can leave one cell's modulus a fifth too high. The moduli are Voigt's averages, an upper bound. Neighbours are counted within 1.32 times the cation's usual distance to its three nearest anions, and their means are over the cations. The mean bond length averages each kind of bond's median. The formation energy is from the elements' crystals and molecules, whose runs had their own cutoff and k-meshes, with no correction. The electrons' responses are plain r²SCAN's. The spectrum is of independent electrons on a finer mesh, with the empty bands raised by HSE06's shift. Tauc's line is fitted where α is 30,000 to 200,000 per cm, and no gap is given where it ends well below the cells' lowest transitions. The index is at 633 nm, from ε∞ in a finite field, with that spectrum's dispersion.", "check_against_measurements": {"summary": "Against measurements on dense films and bulk glasses of oxides and oxynitrides, this method's mean error, and its root-mean-square error in a change, were: density 1% low and 5% (45 cases); Young's modulus 18% low and 21% (29 cases); index 1% high and 3% (34 cases); dielectric constant κ 3% low and 37% (76 cases); Tauc gap 13% low and 23% (31 cases, and 1 with no value). Over amorphous materials of all sorts, they were 1% high and 2% for 50 bond lengths, and 1% high and 13% for 53 coordination numbers. No formation energy or thermal conductivity was compared.", "properties": {"density": {"bar": "met", "least_change_taken_as_resolved": "12%"}, "Young's modulus": {"bar": "missed, with an error in a change of 21% (23% among films), against a bar of 11% and 64% for predicting no change", "least_change_taken_as_resolved": "26%"}, "refractive index": {"bar": "missed, with an error in a change of 4.1% among films, against a bar of 3.5% and 19% for predicting no change", "least_change_taken_as_resolved": "7%"}, "dielectric constant κ": {"bar": "missed, with an error in a change of 37% (45% among films), against a bar of 15% and 90% for predicting no change", "least_change_taken_as_resolved": "57%"}, "mean bond length": {"bar": "missed, with an error in a change of 2.7% among films, against a bar of 2% and 22% for predicting no change", "least_change_taken_as_resolved": "4%"}, "mean coordination number": {"bar": "missed, with an error in a change of 13% (15% among films), against a bar of 10% and 69% for predicting no change", "least_change_taken_as_resolved": "17%"}}}, "atoms_in_the_cell": {"In": 16, "O": 60, "Sn": 14, "Zn": 8}, "density_g_per_cm3": 6.675, "youngs_modulus_gpa": 116.423, "mean_coordination": 5.553, "mean_bond_length_angstrom": 2.097, "formation_energy_ev_per_atom": -1.74, "bulk_modulus_gpa": 116.552, "shear_modulus_gpa": 43.653, "failures": [], "structure_from_the_learned_potential": {"cubic_cell_side_angstrom": 10.761, "positions_angstrom": {"In": [[2.346, 1.293, 2.084], [8.592, 2.091, 3.541], [10.328, 7.26, 1.058], [1.311, 9.977, 9.544], [9.021, 4.286, 7.786], [1.185, 4.11, 10.095], [10.248, 1.626, 0.17], [9.206, 7.22, 5.015], [4.42, 0.41, 4.896], [1.5, 6.945, 4.088], [3.427, 3.466, 4.273], [3.77, 5.671, 1.961], [8.843, 7.649, 8.606], [6.55, 2.262, 6.494], [4.645, 4.215, 9.837], [3.531, 1.887, 7.716]], "O": [[7.067, 3.202, 0.14], [1.288, 2.578, 0.824], [1.637, 10.568, 3.472], [2.168, 6.694, 6.084], [3.173, 7.564, 2.937], [10.44, 0.665, 6.186], [5.414, 2.717, 8.467], [1.451, 2.552, 3.625], [5.84, 6.044, 10.481], [8.681, 8.032, 10.724], [4.936, 8.877, 8.284], [8.242, 1.952, 7.748], [2.125, 8.427, 8.199], [5.23, 7.619, 5.769], [0.267, 0.925, 9.072], [7.849, 8.894, 5.317], [3.105, 9.468, 5.587], [0.278, 8.485, 5.322], [7.224, 4.255, 6.691], [7.262, 0.723, 2.01], [7.969, 5.777, 1.667], [3.81, 8.196, 10.735], [3.89, 6.303, 8.247], [9.929, 3.331, 4.547], [10.399, 5.97, 3.782], [8.405, 0.718, 10.023], [2.202, 1.174, 6.085], [2.07, 5.037, 3.066], [4.572, 3.732, 1.137], [7.139, 1.194, 4.749], [7.911, 9.702, 8.108], [0.567, 8.199, 2.536], [7.47, 6.168, 4.624], [5.455, 9.796, 3.72], [4.74, 4.989, 3.833], [9.318, 0.103, 3.647], [6.988, 7.262, 7.665], [2.669, 10.47, 0.717], [1.054, 5.881, 8.836], [8.582, 5.597, 9.425], [6.321, 9.179, 0.039], [5.646, 6.845, 2.381], [6.876, 3.276, 2.988], [9.907, 3.384, 9.841], [4.543, 2.375, 5.772], [10.396, 9.162, 8.305], [9.506, 3.045, 1.844], [2.813, 3.56, 8.803], [1.132, 8.127, 10.696], [9.653, 6.538, 6.951], [2.874, 5.431, 0.095], [5.353, 1.01, 10.729], [2.169, 3.883, 5.813], [4.222, 1.701, 3.012], [10.126, 10.427, 0.91], [3.173, 0.187, 8.888], [0.12, 3.624, 7.332], [10.643, 5.214, 0.983], [5.605, 0.144, 6.637], [7.868, 8.77, 2.252]], "Sn": [[7.432, 10.149, 3.782], [0.636, 2.561, 5.746], [5.811, 2.188, 1.585], [8.688, 4.406, 0.317], [3.568, 7.939, 6.878], [0.24, 4.151, 2.875], [1.223, 10.263, 5.417], [2.518, 7.015, 9.676], [6.635, 5.203, 3.193], [6.485, 9.132, 6.861], [4.447, 10.053, 10.174], [8.093, 10.105, 0.654], [9.414, 0.288, 8.006], [6.859, 7.376, 0.881]], "Zn": [[4.823, 7.998, 3.854], [0.574, 7.551, 7.199], [1.911, 4.941, 7.332], [6.904, 1.858, 9.443], [10.675, 9.984, 2.715], [2.379, 8.75, 1.597], [5.552, 7.125, 8.985], [6.506, 5.961, 6.3]]}}, "structure_relaxed_by_dft": {"cubic_cell_side_angstrom": 10.742, "positions_angstrom": {"In": [[2.346, 1.298, 2.063], [8.586, 2.1, 3.561], [10.288, 7.238, 1.091], [1.285, 9.942, 9.542], [9.023, 4.319, 7.734], [1.157, 4.072, 9.995], [10.227, 1.617, 0.179], [9.188, 7.225, 4.998], [4.398, 0.418, 4.872], [1.498, 6.92, 4.087], [3.413, 3.465, 4.257], [3.76, 5.67, 1.942], [8.832, 7.632, 8.591], [6.529, 2.274, 6.481], [4.64, 4.193, 9.83], [3.551, 1.844, 7.711]], "O": [[7.045, 3.2, 0.147], [1.306, 2.56, 0.766], [1.656, 10.552, 3.476], [2.2, 6.691, 6.059], [3.17, 7.544, 2.939], [10.401, 0.659, 6.169], [5.415, 2.715, 8.45], [1.437, 2.543, 3.584], [5.839, 6.011, 10.457], [8.656, 8.026, 10.708], [4.926, 8.862, 8.287], [8.223, 1.947, 7.719], [2.118, 8.413, 8.194], [5.222, 7.626, 5.766], [0.263, 0.917, 9.056], [7.84, 8.907, 5.33], [3.092, 9.476, 5.594], [0.274, 8.459, 5.33], [7.209, 4.261, 6.66], [7.251, 0.716, 2.009], [7.958, 5.766, 1.668], [3.802, 8.154, 10.718], [3.877, 6.279, 8.212], [9.912, 3.351, 4.561], [10.363, 5.962, 3.75], [8.391, 0.719, 10.017], [2.181, 1.191, 6.092], [2.065, 5.034, 3.035], [4.556, 3.723, 1.151], [7.12, 1.197, 4.748], [7.876, 9.698, 8.13], [0.571, 8.182, 2.552], [7.445, 6.2, 4.607], [5.447, 9.781, 3.713], [4.731, 4.99, 3.844], [9.311, 0.113, 3.648], [6.979, 7.258, 7.654], [2.679, 10.432, 0.731], [1.067, 5.86, 8.768], [8.573, 5.6, 9.406], [6.289, 9.168, 0.078], [5.63, 6.83, 2.367], [6.876, 3.275, 2.984], [9.859, 3.359, 9.814], [4.516, 2.385, 5.763], [10.368, 9.135, 8.28], [9.496, 3.026, 1.851], [2.832, 3.545, 8.755], [1.107, 8.091, 10.684], [9.623, 6.498, 6.926], [2.863, 5.392, 0.077], [5.338, 1.009, 10.709], [2.108, 3.947, 5.735], [4.224, 1.695, 3.002], [10.125, 10.381, 0.895], [3.153, 0.175, 8.889], [0.133, 3.568, 7.387], [10.62, 5.197, 0.964], [5.566, 0.156, 6.633], [7.87, 8.742, 2.266]], "Sn": [[7.423, 10.136, 3.777], [0.628, 2.576, 5.761], [5.807, 2.181, 1.587], [8.67, 4.398, 0.311], [3.563, 7.952, 6.87], [0.24, 4.152, 2.86], [1.204, 10.248, 5.414], [2.496, 6.99, 9.667], [6.62, 5.198, 3.195], [6.471, 9.133, 6.863], [4.433, 10.023, 10.169], [8.079, 10.078, 0.657], [9.389, 0.29, 7.989], [6.842, 7.355, 0.876]], "Zn": [[4.82, 7.98, 3.845], [0.583, 7.481, 7.193], [2.101, 4.956, 7.311], [6.907, 1.862, 9.42], [10.668, 9.976, 2.711], [2.366, 8.724, 1.612], [5.543, 7.091, 8.96], [6.476, 5.965, 6.283]]}}, "run_times": ["melt and quench on the learned potential PET-MAD-S 1.6 (with VASP's single points, to correct its pressure), 6 runs (96 to 103 atoms): 3,575 to 8,515 s each on 16 vCPUs (AMD EPYC, Intel Xeon).", "r²SCAN+rVV10 relaxation in VASP, 6 runs (96 to 103 atoms): 877 to 3,654 s each on 16 vCPUs (AMD EPYC, Intel Xeon).", "r²SCAN response to a field in VASP, 4 runs (96 to 103 atoms): 2,201 to 3,835 s each on 16 vCPUs (AMD EPYC).", "r²SCAN+rVV10 force constants in VASP, 4 runs (96 to 103 atoms): 1,629 to 3,759 s each on 16 vCPUs (AMD EPYC, Intel Xeon).", "r²SCAN+rVV10 elastic constants in VASP, 6 runs (96 to 103 atoms): 2,590 to 3,371 s each on 16 vCPUs (AMD EPYC, Intel Xeon).", "HSE06 levels in VASP, 4 runs (96 to 103 atoms): 298 to 613 s each on 16 vCPUs (AMD EPYC, Intel Xeon).", "r²SCAN optical spectrum in VASP, 4 runs (96 to 103 atoms): 1,087 to 2,423 s each on 16 vCPUs (AMD EPYC, Intel Xeon)."]}